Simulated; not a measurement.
{"formula": "AgAlP2Se6", "space_group": "C2", "property": "lattice thermal conductivity", "of": {"temperature_K": 300}, "method": {"name": "the phonons' Boltzmann equation with three-phonon, four-phonon and isotope scattering, and wave-like tunnelling between branches, on forces from r²SCAN+rVV10", "program": "The DFT code, phono3py 4.13 and FourPhonon 1.3, with our own scripts for the force constants", "known_error": "Our test against measurement left out runs that failed such a check."}, "notes": ["The crystal is taken as perfectly ordered, and any mixing of its elements on one kind of site, as in a solid solution, would usually lower the conductivity, and greatly if their masses differ widely.", "An element's sites are numbered in the order in which the structure lists them.", "Wavevectors q are in the reciprocal axes of the conventional cell.", "The remaining notes are on the crystal's structure and ground state.", "r²SCAN+rVV10 puts Cu's and Ag's filled d levels too high, so such a compound's gap is typically 0.6 to 1.1 eV too narrow, and can close."], "caution": "Some of these results are doubtful; see the notes after them.", "values": {"conductivity_W_per_m_K": null}, "structure": {"cell": {"a": 6.341, "b": 10.994, "c": 7.059, "beta": 106.72}, "sites": [["Ag", "2a", 0, 0, 0], ["Al", "2a", 0, 0.6662, 0], ["P", "4c", 0.0528, 0.3334, 0.1644], ["Se", "4c", 0.2189, 0.5093, 0.2535], ["Se", "4c", 0.225, 0.6756, 0.7502], ["Se", "4c", 0.2465, 0.8146, 0.2508]], "relaxed_in": "r²SCAN+rVV10", "starting_structure": "a calculated one from the Materials Project"}, "ground_state": {"method": "r²SCAN+rVV10", "program": "dft", "energy_above_hull_meV_per_atom": 0, "magnetic_order": "none"}, "notes_on_the_results": {"notes": ["The conductivity isn't settled, since the mesh of phonons is too coarse for it.", "The solution itself came to 0.81 W/(m K), as a mean over directions. That and the figures below may be far off, and count as no values. The force constants were fitted to the forces in 142 randomly displaced supercells, with Born charges found by perturbation theory with r²SCAN.", "By direction, the solution came to 1.00 W/(m K) along a, 1.01 along b and 0.46 along c, and its principal values are 0.42, 1.00 and 1.01. The lowest lies 2° from the normal to a and b. Across weak bonds the value is the least sure: in three layered crystals, other random supercells moved it by 11 to 24%, and the ratio of the best direction to the worst by up to 37%.", "The heat capacity is 1.60 MJ/(m³ K). In displacements as large as classical thermal motion's, the cubic forces are 18% of the harmonic ones. The strongest bonds set that figure, which says little of a loosely held atom. Over all the modes, most of which carry little heat, the phonons' widths are on average 6.4% of their frequencies. Four-phonon collisions make 20% of the scattering of those that carry the heat.", "Half of the heat is carried by phonons below 25 cm⁻¹, and nine tenths below 96, in a spectrum that reaches 478 and whose widest gap runs from 363 to 424. Half is carried by free paths of over 28 nm, in modes that hold 0.31% of the heat capacity. Half is carried by phonons that are faster than 2.1 km/s, and half by those that live longer than 12 ps. These medians follow whichever modes still carry the heat, so more scattering can raise them. Those figures are of the mean over directions. In the worst one, half of the heat is carried by modes that hold 0.03% of the heat capacity, and the carriers' velocities have a median component that way of 1.3 km/s, and their lifetimes a median of 41 ps. In the best, those are 0.19%, 1.9 km/s and 6.3 ps.", "By frequency, in steps of 20 cm⁻¹ from zero, the shares of the heat are 36, 38, 5, 8, 4, 1, 1, 2 and 0%, with 5% above 180. By branch, counted from the lowest at each wavevector, the first 6 carry 23, 29, 26, 2, 2 and 6%, and the other 24 together 13%.", "These are the 8 modes with the largest shares of the heat on this mesh of 990 wavevectors, each with its number of equivalent wavevectors, its frequency, speed and lifetime, and their joint share: branch 2 at q = (0, 0, 1/9), ×2, 7 cm⁻¹, 1.3 km/s, 230 ps, 3.7%; branch 3 at q = (0, 1/5, 1/9), ×4, 29 cm⁻¹, 4.1 km/s, 12 ps, 3.7%; branch 3 at q = (0, 1/5, 0), ×2, 28 cm⁻¹, 4.3 km/s, 14 ps, 3.1%; branch 3 at q = (0, 0, 1/9), ×2, 16 cm⁻¹, 2.6 km/s, 44 ps, 2.8%; branch 3 at q = (1/11, 0, −1/9), ×2, 22 cm⁻¹, 4.2 km/s, 16 ps, 2.7%; branch 2 at q = (1/11, 0, −1/9), ×2, 14 cm⁻¹, 2.2 km/s, 56 ps, 2.5%; branch 2 at q = (0, 1/5, 1/9), ×4, 17 cm⁻¹, 2.1 km/s, 31 ps, 2.5%; branch 2 at q = (0, 1/5, 0), ×2, 15 cm⁻¹, 2.4 km/s, 33 ps, 2.3%. The modes nearest Γ also stand for the longer waves that the mesh misses, so their shares, and those of the lowest frequencies, depend on the mesh. The four-phonon rates are sampled at random, so the lifetime and share of a mode that is scattered mostly that way can be far off.", "It would be 25% higher without four-phonon scattering, the same with one isotope of each element, and the same by relaxation times. Tunnelling between modes gives 20% of it, or 0.16 W/(m K), which is left out of the shares of the heat above. Our own correction for the longest sound waves, which phono3py's mesh samples poorly, gives 14% of the conductivity. In grains of 100 nm, whose walls scatter every phonon, it is 0.63 W/(m K), or 78% as much. That includes 0.16 W/(m K) of tunnelling, which was calculated again with the walls' scattering added to the modes' widths. Of the heat in those grains, tunnelling aside, half is carried below 31 cm⁻¹ and nine tenths below 141, and the lowest three branches carry 68%. With tunnelling, the conductivity within such a grain is 0.82 W/(m K) along a, 0.82 along b and 0.29 along c. Tunnelling isn't calculated again for the mean values without four-phonon scattering and with one isotope of each element, but is held at 0.16 W/(m K).", "By the fitted force constants, the lowest optical mode at Γ is 42 cm⁻¹, with 66% of its kinetic energy on Ag and 29% on Se; and the lowest mode of the waves that double the cell, at q = (0, 0, 1/2), is 19 cm⁻¹, moving the atoms mostly along a, with 67% of its kinetic energy on Se (24% on Se1 and 22% on Se3) and 21% on Ag. Under 40 cm⁻¹ the fit can be off by tens of cm⁻¹, and can hide a weak instability. A mode can be low because its atoms are heavy, so these shares needn't show which atom is held most loosely.", "At 300 K its phonons are strongly damped. Heat then also shifts their frequencies, which is left out, and can change the value by a third or more.", "A separate calculation of its harmonic spectrum, by frozen waves, found no imaginary mode at its own wavevectors."]}, "run_times": {"this_property": ["Drawing of randomly displaced supercells: 2 s on 4 vCPUs (AMD EPYC).", "r²SCAN+rVV10 single point, 140 runs: from 8 s (40 atoms, 2×2×2 k-mesh) to 34 s (50 atoms, 18 k-points) on 16 vCPUs (AMD EPYC), summing to 33 min.", "r²SCAN+rVV10 single point, 6 runs (30 atoms, 2×2×2 k-mesh): 22 to 26 s each on 4 vCPUs (AMD EPYC), summing to 2.4 min.", "r²SCAN DFPT permittivity and Born charges with their ground state (10 atoms, 80 k-points, further k-points of its own for the field's response): 43 s on 16 vCPUs (AMD EPYC).", "phono3py and FourPhonon, phonon Boltzmann transport with three-phonon scattering and randomly sampled four-phonon processes, after a fit of force constants to given forces (10 atoms, 990 three-phonon q-points): 5.2 min on 16 vCPUs (AMD EPYC).", "Together these used 11 vCPU-hours."]}}